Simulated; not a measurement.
{"title": "SiH₂Cl₂(g) → SiHCl₂* + H*, at two neighbouring rebonded atoms at a step's foot (bare Si and bare Ge) on otherwise H-covered Si(001)-2×1 with rebonded SB steps", "sort": "dissociative adsorption", "process": "epitaxy on Si from the vapour, or its doping, pretreatment or contamination", "equation": "SiH₂Cl₂(g) → SiHCl₂* + H*", "surface": "H-covered Si(001)-2×1 with rebonded SB steps: a strip of the top layer, three dimers long, that repeats every eight surface spacings. The steps cross its dimer rows, and the lower terrace's first atoms are bonded to their edges. Each dangling bond bears H, except at the reacting site. The site is two neighbouring rebonded atoms at a step's foot (Si and Ge), which are bare. What it costs to uncover a site isn't counted. In the equation, * marks a group on the surface.", "molecules": ["dichlorosilane"], "series": [{"series": "dissociative adsorption, as the face changes (reaction: SiH₂Cl₂(g) → SiHCl₂* + H*; crystal: Si; cover of the other sites: H; site's atoms: Si and Ge)", "what_changes": "the face", "here": "(001)-2×1 with rebonded SB steps, at two neighbouring rebonded atoms at a step's foot (bare Si and bare Ge)"}, {"series": "dissociative adsorption, as the site's atoms change (reaction: SiH₂Cl₂(g) → SiHCl₂* + H*; crystal: Si; face: (001)-2×1 with rebonded SB steps; cover of the other sites: H; site: two neighbouring rebonded atoms at a step's foot)", "what_changes": "the site's atoms", "here": "at two neighbouring rebonded atoms at a step's foot (bare Si and bare Ge)"}, {"series": "dissociative adsorption, as the reaction changes (crystal: Si; face: (001)-2×1 with rebonded SB steps; cover of the other sites: H; at two neighbouring rebonded atoms at a step's foot (bare Si and bare Ge))", "what_changes": "the reaction", "here": "SiH₂Cl₂(g) → SiHCl₂* + H*"}], "method": {"slab": "The slab has 7 atomic layers, and was built at the bulk's r²SCAN+rVV10 lattice constants. Its lowest two layers are held, as is the underside's ending of H. The top's reconstruction and cover were chosen, and weren't tested against others. For this record DFT relaxed all but the 128 held atoms of the slab's 294 (GeSi₂₀₃H₉₀), in a periodic cell of 15.37 by 30.75 Å at 90° (4.73 nm²) that is 25 Å high.", "dft": "Plane-wave PAW DFT in our DFT code, with a cutoff of 510 eV (around which the plane waves fade out), the single k-point (0.25, 0.25), Gaussian smearing of 0.02 eV and a dipole correction. Each gas is one molecule in a box, at the same cutoff. Structures were converged on r²SCAN+rVV10's own forces, to 0.03 eV/Å unless a doubt says otherwise, by our optimiser, in which a learned potential only chooses the next point. Each energy is then a single point with a search for lower electronic states, magnetic ones included. The values in HSE06-D3(BJ), rev-vdW-DF2 and RPBE are such single points on r²SCAN+rVV10's structures, and not those methods' own minima or saddles. RPBE has no dispersion term, so can put a state that dispersion binds, as it does a large adsorbed molecule, far too high.", "search": "Paths were searched with the potential PET-MAD (PET-MAD-S 1.6, learned from r²SCAN without spin), with D3(BJ) added. From 2 choices of reacting atoms it relaxed 113 poses with the bonds half made, tried to climb from 14 of them to saddles, and drove the bonds from 10 other starts, and found 10 paths, repeats included. The choices were of these sorts: SiHCl₂ goes to the Si atom and H to the Ge atom; SiHCl₂ goes to the Ge atom and H to the Si atom. 3 of the lowest paths were then tried in DFT. The record gives one that runs downhill from the gas if there is one, and otherwise the lowest, preferring those without side reactions. A lower path, or another reaction altogether, may exist. Any barrier between the gas and the path's start wasn't searched for in DFT.", "zero_point_terms": "They are harmonic, from the vibrations of 12 atoms at and around the reacting bonds, with all the others held. Each is for r²SCAN+rVV10's own states, and needn't suit a method whose value is between others."}, "known_errors": ["This sort of step missed our check against measurements. Against 3 measured activation energies of hydrides' and HCl's sticking on Si(001) and Ge(001), with zero-point terms added and the lowest of our mechanisms for each, r²SCAN+rVV10 was off by 0.33 eV on average (98% of their mean size), and too low in each. On the same structures the error was 0.26 eV (77%) in HSE06-D3(BJ), 0.21 eV (62%) in rev-vdW-DF2, 0.19 eV (57%) in RPBE. An apparent activation energy of sticking is only a rough measure of the saddle's energy from the gas.", "In 94 random steps of this kind, a second search with two to four times the tries found a path more than 0.1 eV lower, or one with no barrier, in 6, where barriers averaged 1.0 eV. Six slower ones hadn't ended, and neither search can find a mechanism that wasn't among its routes.", "On our structures, mostly of non-metals, VASP's single points repeated 133 of r²SCAN+rVV10's barriers to 0.008 eV on average (1% of their mean size), and 159 reaction energies to 0.012 eV (1%). A finer k-mesh moved such values by under 0.01 eV on average (under 1%), and by 0.17 eV at most.", "Energies are electronic ones, extrapolated to no smearing, with no zero-point, thermal or entropy terms and no spin–orbit coupling. They hold for this slab and coverage, and the slab's size wasn't varied for this case."], "reacting_bonds": {"site_and_mechanism": "SiHCl₂ goes to the Ge atom and H to the Si atom", "bonds_to_form": ["Si295–Ge24", "H298–Si23"], "bonds_to_break": ["Si295–H298"]}, "outcome": "No barrier was found along this path. DFT followed it downhill to the reacted state. It starts 0.05 eV below the reactants apart, with the gas's nearest atom 3.4 Å from one of the surface's. The gas can also stay whole, as the adsorbed complex, and the barrier from that is unknown.", "values": [{"quantity": "barrier from the path's start to its end", "definition": "No saddle was found, in r²SCAN+rVV10. The other methods didn't test that.", "eV": {"r²SCAN+rVV10": 0.0}}, {"quantity": "adsorption energy", "definition": "The energy of the adsorbed complex less that of the reactants apart. It's negative where the gas binds, before it reacts. Only places near the reacting sites were searched.", "eV": {"r²SCAN+rVV10": -0.37, "HSE06-D3(BJ)": -0.55, "rev-vdW-DF2": -0.6, "RPBE": 0.04}, "agreement": "The slab's 3 methods with dispersion agree on the sign, and span 0.23 eV, or 62% of r²SCAN+rVV10's value. RPBE, without dispersion, has the opposite sign to r²SCAN+rVV10.", "zero_point_term_to_add_eV": {"r²SCAN+rVV10": 0.01}}, {"quantity": "reaction energy", "definition": "The energy of the path's end less that of the reactants apart. It's negative where the step releases energy. The product is the minimum in which this path ends, and may not be the lowest.", "eV": {"r²SCAN+rVV10": -2.46, "HSE06-D3(BJ)": -2.64, "rev-vdW-DF2": -2.38, "RPBE": -1.72}, "agreement": "The slab's 3 methods with dispersion agree on the sign, and span 0.26 eV, or 11% of r²SCAN+rVV10's value. RPBE, without dispersion, has the same sign as r²SCAN+rVV10.", "zero_point_term_to_add_eV": {"r²SCAN+rVV10": 0.02}}], "states": {"about": "All of these are r²SCAN+rVV10's, unless a key names another method. An atom's number is its place in the cell, and a bonded neighbour is any atom within about 1.3 times the sum of the covalent radii, which at a saddle can be a mere contact. Energies count from the surface before the step, with any arriving gas far away. Stiff vibrations are the harmonic ones above 1300 cm⁻¹, of the atoms around the reacting bonds alone. Bader's charges are left out where their basins were doubtful, and on a slab with covalent bonds between like atoms, where their signs can mislead. Löwdin's are on another scale, and are too positive by the electrons that their orbitals miss, as their mean shows. Atoms' moments are Hirshfeld's. A slab's gap and edges are those of the whole thin slab at its k-points, surface states and underside included, so they aren't the material's own. Those points omit Γ, so they can overstate even the slab's gap, and serve only to compare states. Where a molecule has no bound empty level, its LUMO is a state of its box. The dipole is the whole cell's, and is positive where its positive end is on top.", "in_order": [{"state": "the surface before the step", "is": "a minimum", "bonded_neighbours_Å": {"Si23": "Si55 2.37, Si54 2.38, Si27 2.51", "Ge24": "Si55 2.44, Si56 2.44, Si28 2.58"}, "loewdin_charges_e": {"Si23": 0.04, "Ge24": -0.03, "mean of all atoms": 0.04}, "moments_muB": {"cell": 0.0, "Si23": -0.58, "Ge24": 0.53}, "gap_eV": {"r²SCAN+rVV10": 1.03, "HSE06-D3(BJ)": 1.36}, "band_edges_from_the_vacuum_eV": {"r²SCAN+rVV10": {"highest_filled": -5.07, "lowest_empty": -4.04}, "HSE06-D3(BJ)": {"highest_filled": -5.24, "lowest_empty": -3.88}}, "dipole_e_Å": 0.46}, {"state": "the arriving gas", "is": "a molecule of SiH₂Cl₂", "lengths_Å": {"Si295–H298": 1.47}, "stiff_vibrations_per_cm": [2268, 2280], "bonded_neighbours_Å": {"Si295": "H298 1.47, H299 1.47, Cl296 2.04, Cl297 2.04", "H298": "Si295 1.47"}, "loewdin_charges_e": {"Si295": 0.97, "H298": -0.08, "mean of all atoms": 0.07}, "homo_lumo_gap_eV": {"r²SCAN+rVV10": 7.38, "HSE06-D3(BJ)": 8.03}}, {"state": "the adsorbed complex", "is": "a minimum off the path, the lowest that was found with the gas whole, which may lie at another site", "energy_eV": -0.37, "lengths_Å": {"Si295–H298": 1.47, "Cl296–Si23": 2.56, "Si295–Si23": 3.55}, "stiff_vibrations_per_cm": [2262, 2298], "bonded_neighbours_Å": {"Si23": "Si55 2.35, Si54 2.37, Si27 2.51, Cl296 2.56", "Si295": "H299 1.47, H298 1.47, Cl297 2.03, Cl296 2.11", "Cl296": "Si295 2.11, Si23 2.56", "H298": "Si295 1.47"}, "loewdin_charges_e": {"Si23": 0.25, "Si295": 0.93, "Cl296": -0.1, "H298": -0.07, "mean of all atoms": 0.04}, "gap_eV": {"r²SCAN+rVV10": 1.11, "HSE06-D3(BJ)": 1.47}, "dipole_e_Å": 0.7, "other_bonds_since_the_reactants": "Si23–Cl296 formed"}, {"state": "the path's start", "is": "no minimum, but the point from which DFT's free relaxation began, as the potential's search placed it", "energy_eV": -0.05, "lengths_Å": {"Si295–Ge24": 4.85, "H298–Si23": 3.4, "Si295–H298": 1.48}}, {"state": "the path's end", "is": "a minimum", "energy_eV": -2.46, "lengths_Å": {"Si295–Ge24": 2.37, "H298–Si23": 1.49, "Si295–H298": 3.67}, "stiff_vibrations_per_cm": [2176, 2226], "bonded_neighbours_Å": {"Si23": "H298 1.49, Si55 2.38, Si54 2.39, Si27 2.50", "Ge24": "Si295 2.37, Si55 2.43, Si56 2.44, Si28 2.54", "Si295": "H299 1.48, Cl297 2.06, Cl296 2.06, Ge24 2.37", "H298": "Si23 1.49"}, "loewdin_charges_e": {"Si23": 0.17, "Ge24": -0.1, "Si295": 0.82, "H298": -0.04, "mean of all atoms": 0.04}, "gap_eV": {"r²SCAN+rVV10": 1.43, "HSE06-D3(BJ)": 1.86}, "dipole_e_Å": 0.35}]}, "structures": {"about": "Positions in Å of the reacting groups and the atoms that hold them, with the vacuum along +z. The slab is periodic in its plane, so two bonded atoms may be printed a cell apart. The minima and saddles are r²SCAN+rVV10's.", "the path's start": "Si23 7.76 10.74 13.31; Ge24 11.54 10.50 14.16; Si27 7.76 13.21 13.53; Si28 11.47 13.13 13.63; Si54 5.73 9.84 12.53; Si55 9.75 9.78 12.58; Si56 13.40 9.88 12.59; Si295 8.62 9.74 17.95; Cl296 7.06 9.80 19.27; Cl297 9.26 7.82 17.71; H298 8.14 10.24 16.65; H299 9.72 10.55 18.51", "the path's end": "Si23 7.69 10.63 13.74; Ge24 11.51 10.65 13.74; Si27 7.75 13.13 13.57; Si28 11.47 13.18 13.55; Si54 5.76 9.88 12.55; Si55 9.57 9.84 12.51; Si56 13.49 9.86 12.55; Si295 11.27 9.95 15.99; Cl296 10.13 11.37 16.97; Cl297 10.26 8.15 16.05; H298 7.70 10.14 15.14; H299 12.50 9.78 16.78"}, "run_times": ["relaxations with the learned potential PET-MAD and D3(BJ) (294 atoms): 78 s on 8 vCPUs (Intel Xeon).", "r²SCAN+rVV10 relaxation in our DFT code, with the learned potential PET-MAD choosing the steps, 7 runs (294 atoms): 326 to 1,632 s each on 16 vCPUs (AMD EPYC, Intel Xeon).", "a run of our DFT code that needed more memory, 9 runs (294 to 299 atoms): 164 to 602 s each on 16 vCPUs (AMD EPYC).", "r²SCAN+rVV10 single point in our DFT code, with a search for lower electronic states, 12 runs (294 to 299 atoms): 280 to 1,033 s each on 32 vCPUs (AMD EPYC, Intel Xeon).", "search for the step's paths with the learned potential PET-MAD and D3(BJ) (299 atoms): 4,720 s on 16 vCPUs (AMD EPYC).", "r²SCAN+rVV10 relaxation of a molecule in our DFT code, with the learned potential PET-MAD choosing the steps (5 atoms): 17 s on 8 vCPUs (AMD EPYC).", "r²SCAN+rVV10 single point of a molecule in our DFT code, with a search for lower electronic states (5 atoms): 21 s on 8 vCPUs (AMD EPYC).", "r²SCAN+rVV10 search for saddles and their ends in our DFT code, with the learned potential PET-MAD choosing the steps (299 atoms): 10,399 s on 32 vCPUs (AMD EPYC).", "r²SCAN+rVV10 relaxation in our DFT code, with the learned potential PET-MAD choosing the steps, 3 runs (299 atoms): 372 to 720 s each on 32 vCPUs (AMD EPYC).", "rev-vdW-DF2 single point of a molecule in our DFT code, with a search for lower electronic states (5 atoms): 11 s on 8 vCPUs (AMD EPYC).", "RPBE single point of a molecule in our DFT code, with a search for lower electronic states (5 atoms): 7 s on 8 vCPUs (AMD EPYC).", "HSE06-D3(BJ) single point of a molecule in our DFT code, with a search for lower electronic states (5 atoms): 16 s on 8 vCPUs (AMD EPYC).", "rev-vdW-DF2 single point in our DFT code, with a search for lower electronic states (294 atoms): 429 s on 32 vCPUs (Intel Xeon).", "RPBE single point in our DFT code, with a search for lower electronic states (294 atoms): 931 s on 16 vCPUs (AMD EPYC).", "HSE06-D3(BJ) single point in our DFT code, with a search for lower electronic states (294 atoms): 44 s on one H200.", "rev-vdW-DF2 single points on 2 structures in our DFT code, with a search for lower electronic states (299 atoms): 252 s on 32 vCPUs (AMD EPYC).", "RPBE single points on 2 structures in our DFT code, with a search for lower electronic states (299 atoms): 361 s on 16 vCPUs (AMD EPYC).", "HSE06-D3(BJ) single points on 2 structures in our DFT code, with a search for lower electronic states (299 atoms): 92 s on one H200.", "r²SCAN+rVV10 force constants by finite differences in our DFT code, 3 runs (294 to 299 atoms): 3,559 to 7,371 s each on 16 vCPUs (AMD EPYC).", "r²SCAN+rVV10 force constants by finite differences in our DFT code (5 atoms): 58 s on 8 vCPUs (AMD EPYC)."]}